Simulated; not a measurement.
{"formula": "Sc3NiRu2", "space_group": "Cmmm", "property": "electric field gradients and quadrupole couplings", "method": {"name": "r²SCAN", "program": "our DFT code", "known_error": "In our tests on 74 crystals, 83 quadrupole couplings of various elements lay typically 10% from the measured ones, and within 25% four times in five, though small ones can be far off."}, "notes": ["The gradients are for atoms at rest. Vzz is the tensor's principal value of largest size. A coupling is the size of eQVzz/h, for the isotope's tabulated quadrupole moment Q (Stone, IAEA, INDC(NDS)-0833, 2021). A site's number counts its element's sites in the structure's order.", "The gradient at Ni is less sure than the known error says. In our repeats of gradients over 0.3 × 10²¹ V/m² that passed our other checks, our DFT code's and VASP's sizes differed by over a quarter at 17 of 48 sites of Ni and 12 of 44 of Ir, against 4% of all others."], "caution": "Some of these results are doubtful; see the notes after them.", "values": {"sites": {"Sc1": {"Vzz_1e21_V_per_m2": 1.79, "asymmetry": 0.02, "Vzz_axis": "along a", "isotope": "45Sc", "quadrupole_coupling_size_MHz": 9.53, "highest_NQR_line_MHz": 2.04}, "Sc2": {"Vzz_1e21_V_per_m2": 0.98, "asymmetry": 0.29, "Vzz_axis": "along b", "isotope": "45Sc", "quadrupole_coupling_size_MHz": 5.22, "highest_NQR_line_MHz": 1.11}, "Ni": {"Vzz_1e21_V_per_m2": 2.73, "asymmetry": 0.01, "isotope": "61Ni", "quadrupole_coupling_size_MHz": 10.7, "highest_NQR_line_MHz": 5.36}, "Ru": {"Vzz_1e21_V_per_m2": -2.09, "asymmetry": 0.47, "isotope": "101Ru", "quadrupole_coupling_size_MHz": 23.2, "highest_NQR_line_MHz": 6.69}}}, "structure": {"cell": {"a": 4.488, "b": 13.394, "c": 3.203}, "sites": [["Sc", "2a", 0, 0, 0], ["Sc", "4i", 0, 0.3318, 0], ["Ni", "2c", 0.5, 0, 0.5], ["Ru", "4j", 0, 0.1642, 0.5]], "relaxed_in": "r²SCAN", "starting_structure": "a calculated one from the Alexandria database"}, "ground_state": {"method": "r²SCAN", "program": "our DFT code", "energy_above_hull_meV_per_atom": 0, "magnetic_order": "none"}, "notes_on_the_results": {"notes": ["At Ni and Ru, a coarser mesh of k-points may change the gradient by up to a quarter, or by 0.04 × 10²¹ V/m² where it is small."]}, "run_times": {"this_property": ["Our DFT code, r²SCAN single point with electric field gradients (6 atoms, 3,888 k-points): 17 s on 16 vCPUs (AMD EPYC).", "Our DFT code, r²SCAN single point with electric field gradients (6 atoms, 1,920 k-points): 30 s on 4 vCPUs (AMD EPYC).", "Together these used 6.5 vCPU-minutes."]}}